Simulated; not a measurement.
{"formula": "NiInZrSe3", "space_group": "Cmcm", "property": "orbital make-up of the electronic states", "method": {"name": "r²SCAN, with Löwdin's projections of the states", "program": "our DFT code", "known_error": "In our tests on 61 crystals, our DFT code and VASP agreed within 0.05 eV on a centre and 1 point on a share nine times in ten, but another choice of orbitals often changes a share by 10 to 60% of itself, and typically moves a centre by 0.1 eV, or by 0.3 for an early metal's d and 0.7 for a metal's p."}, "notes": ["Our DFT code projects the states on free atoms' orbitals, made orthogonal by Löwdin's method, and our own script averages over energy, so counts and shares are approximate.", "A shell's centre is the mean energy of the middle 80% of its filled states, over all its element's atoms, and its marks are the means around their 10% and 90% points. Its count includes its share of the bonds, so a formally empty shell has one too.", "Energies are from the Fermi level, and states are counted down to −12 eV, or −17 for In 5s, In 5p, Zr 4d and Se 4p. A shell may have gaps between its marks, so its centre is a mean and needn't be a level. Weight in a distant band can pull a mark far out, and the centre too.", "Densities of states are of both spins, and are converged to about 5%, except beside narrow peaks and in dips. Those at the Fermi level are averaged over about 0.1 eV, so beside a steep edge they take in its tail.", "The rest of the states lies in shells that aren't named, such as most elements' outer s, or in no orbital, as between the atoms. Most metals' empty p shells aren't projected on, so their neighbours' counts and shares take in part of that weight.", "These states are calculated without spin–orbit coupling, which would split In 5p and Se 4p.", "The remaining notes are on the crystal's structure and ground state.", "Without a U, r²SCAN can turn an insulating sulfide or selenide with moments into a metal, as r²SCAN did GaV₄S₈ in our tests, though most such metals had no gap in HSE06 either.", "r²SCAN can give a metal moments that are too large, or that the real one lacks, and can choose the wrong order."], "structure": {"cell": {"a": 3.71, "b": 14.626, "c": 10.034}, "sites": [["Ni", "4c", 0, 0.4675, 0.25], ["In", "4c", 0, 0.7551, 0.25], ["Zr", "4a", 0, 0, 0], ["Se", "4c", 0, 0.0698, 0.25], ["Se", "8f", 0, 0.3705, 0.0587]], "relaxed_in": "r²SCAN", "starting_structure": "a calculated one from the Alexandria database"}, "values": {"filled_shells": {"Ni 3d": {"electrons_per_atom": 8.8, "centre_eV": -1.94, "lower_mark_eV": -3.8, "upper_mark_eV": -0.6}, "In 5s": {"electrons_per_atom": 1.8, "centre_eV": -3.65, "lower_mark_eV": -6.3, "upper_mark_eV": -1.1}, "In 5p": {"electrons_per_atom": 1.0, "centre_eV": null, "lower_mark_eV": null, "upper_mark_eV": -1.5}, "Zr 4d": {"electrons_per_atom": 2.9, "centre_eV": null, "lower_mark_eV": null, "upper_mark_eV": -0.9}, "Se 4p": {"electrons_per_atom": 4.6, "centre_eV": -3.64, "lower_mark_eV": -5.6, "upper_mark_eV": -1.2}}, "states_at_the_fermi_level_per_eV_per_atom": 0.35, "mean_states_per_eV_per_atom_in_ranges_from_the_fermi_level": {"−1.5 to 0 eV": 0.69, "−0.3 to 0 eV": 0.24, "0 to 0.3 eV": 0.45, "0 to 1.5 eV": 0.33}, "shares_at_the_fermi_level_percent": {"Ni 3d": 54, "Se 4p": 29, "Zr 4d": 10, "In 5s": 3, "In 5p": 2, "the rest": 3}, "states_at_the_fermi_level_per_eV_per_atom_of_its_element": {"Ni 3d": 1.12, "In 5s": 0.067, "In 5p": 0.034, "Zr 4d": 0.2, "Se 4p": 0.2}}, "ground_state": {"method": "r²SCAN", "program": "our DFT code", "energy_above_hull_meV_per_atom": 90, "magnetic_order": "antiferromagnetic"}, "notes_on_the_results": {"notes": ["Part of In 5p lies far down, among the s bands, which pull its lower mark down to −13.8 eV, and can pull its centre too, which comes out at −5.75 eV, so neither is given as a value.", "Part of Zr 4d lies far down, among the s bands, which pull its lower mark down to −9.2 eV, and can pull its centre too, which comes out at −3.33 eV, so neither is given as a value.", "Within 1.5 eV of the Fermi level the density of states, per eV and atom and averaged over about 0.1 eV, is highest (0.98) at the lower end of that range. Within 1.5 eV of the Fermi level it is lowest (0.14) at +0.50 eV."]}, "run_times": {"this_property": ["Our DFT code, r²SCAN single point with density of states (24 atoms, 100 k-points, 567-point k-mesh for the density of states, spin-polarised): 7.8 min on 16 vCPUs (AMD EPYC)."]}}